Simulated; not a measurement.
{"formula": "ScRhZn11", "space_group": "C2/m", "property": "Bader charges", "method": {"name": "r²SCAN, with Bader's analysis of the density", "program": "our DFT code", "known_error": "In our tests on over 100 crystals, our DFT code's and VASP's mean charges of an element differed by 0.01 e in the median, and by about 0.3 e at most, in perchlorates, where our DFT code's match a calculation with all the electrons."}, "notes": ["Sites are numbered by element in the order of the structure's list, and are given only where an element's atoms differ by 0.05 e or more.", "A Bader charge is not an oxidation state: in a salt it's usually smaller, and in an alloy it also counts how the atoms share the space.", "Our own script averages the atoms' charges, and gives any maximum of the density on a bond between two like atoms of a non-metal or metalloid to those atoms.", "Electrons between the atoms, as in an electride, count as an atom's unless the density has a maximum there."], "structure": {"cell": {"a": 5.055, "b": 12.381, "c": 6.588, "beta": 111.48}, "sites": [["Sc", "2a", 0, 0, 0], ["Rh", "2c", 0, 0, 0.5], ["Zn", "2d", 0, 0.5, 0.5], ["Zn", "4e", 0.25, 0.25, 0], ["Zn", "8j", 0.1063, 0.3932, 0.2121], ["Zn", "8j", 0.1596, 0.1733, 0.3519]], "relaxed_in": "r²SCAN", "starting_structure": "a calculated one from the Alexandria database"}, "values": {"mean_charges_e": {"Sc": 1.57, "Rh": -0.97, "Zn": -0.05}, "charges_of_unlike_sites_e": {"Zn1": 0.06, "Zn2": -0.18, "Zn3": -0.09, "Zn4": 0.01}, "mean_basin_volumes_Å3": {"Sc": 12.5, "Rh": 18.4, "Zn": 14.6}}, "ground_state": {"method": "r²SCAN", "program": "our DFT code", "energy_above_hull_meV_per_atom": 43, "magnetic_order": "none"}, "run_times": {"this_property": ["Our DFT code, r²SCAN single point with Bader charges (13 atoms, 450 k-points): 16 s on 16 vCPUs (AMD EPYC)."]}}